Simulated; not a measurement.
{"formula": "MgIn2Se2S2", "space_group": "R-3m", "property": "surface energy and band edges", "of": {"face": "(0 0 0 1)", "termination": "Se, with In at 1.26 Å beneath it as cut"}, "method": {"name": "r²SCAN+rVV10 on a slab, with HSE06 for the band edges that are marked so", "program": "dft", "known_error": "In our tests on ten faces, ionisation energies were on average 0.4 eV off in HSE06 and 0.8 in r²SCAN, and up to 1.1 and 1.7 too low (MgO), and seven faces' affinities 0.3 and 0.4 eV off on average, and up to 0.9 and 1.2; the surface energy is untested."}, "notes": ["Layers, chains or molecules can stay where the learned potential left them, with forces under the limit, so the outer atoms' moves are unsure.", "The cut breaks no bond between nearest neighbours.", "The slab is bare and stoichiometric. A learned potential (PET-OMat) chose its cut and starting positions, from which r²SCAN+rVV10 relaxed it, with its middle held. A reconstruction may have been missed.", "The remaining notes are on the crystal's structure and ground state.", "The gap in r²SCAN+rVV10 is typically 20 to 30% too narrow, by our tests."], "structure": {"cell": {"a": 3.986, "c": 38.939}, "sites": [["Mg", "3a", 0, 0, 0], ["In", "6c", 0, 0, 0.2397], ["Se", "6c", 0, 0, 0.1259], ["S", "6c", 0, 0, 0.3009]], "relaxed_in": "r²SCAN+rVV10", "starting_structure": "a calculated one, made by putting other elements into a structure from the Materials Project or the Crystallography Open Database and relaxing it with the learned potential PET-OMat", "slab": {"atoms": 14, "thickness_A": 26.0, "surface_cell": {"a": 3.99, "b": 3.99, "gamma": 120.0}}}, "values": {"surface_energy_J_per_m2": 0.13, "cleavage_energy_meV_per_A2": 15.8, "ionisation_energy_eV": 6.01, "electron_affinity_eV": 4.39, "ionisation_energy_hse06_eV": 6.33, "electron_affinity_hse06_eV": 4.2, "gap_at_face_eV": 1.61, "tensile_surface_stress_averaged_over_directions_N_per_m": 0.1, "outer_atoms_move_out_from_slab_middle_A": {"Se": 0.0}}, "ground_state": {"method": "r²SCAN+rVV10", "program": "dft", "energy_above_hull_meV_per_atom": 9, "magnetic_order": "none"}, "run_times": {"this_property": ["The learned potential PET-OMat, first guess at the structure, which DFT may not use (7 atoms): 9 s on 4 vCPUs (AMD EPYC).", "The learned potential PET-OMat, screening and relaxations of candidate slabs (at most 128 atoms, 15 faces): 4.8 min on 16 vCPUs (AMD EPYC).", "r²SCAN+rVV10 relaxation in a fixed cell (7 atoms, 25 k-points, cell with vacuum, 2 steps): 5 s on 4 vCPUs (Intel Xeon 6975P-C).", "r²SCAN+rVV10 relaxation in a fixed cell (14 atoms, 25 k-points, cell with vacuum, 2 steps): 12 s on 16 vCPUs (Intel Xeon).", "r²SCAN+rVV10 single point, 4 runs: from 5 s (7 atoms, 36 k-points, cell with vacuum) to 16 s (14 atoms, 36 k-points, cell with vacuum) on 4 vCPUs, summing to 38 s.", "r²SCAN+rVV10 single point with band energies (14 atoms, 36 k-points, bands at 16 k-points, cell with vacuum): 20 s on 16 vCPUs (Intel Xeon).", "r²SCAN+rVV10 single point with band energies, 2 runs (7 atoms, bands at 1 k-point): 6 s (64 k-points) and 6 s (49 k-points) on 4 vCPUs (Intel Xeon).", "HSE06 single point with band energies (7 atoms, 64 k-points, bands at 1 k-point): 17 s on 16 vCPUs (AMD EPYC).", "HSE06 single point (7 atoms, 16 k-points, cell with vacuum): 11 s on 16 vCPUs (Intel Xeon).", "Together these used 98 vCPU-minutes."]}}